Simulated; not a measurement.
{"formula": "Ti3W(PO4)6", "space_group": "R3", "property": "point defect", "of": {"defect": "C on O's site", "site": ["O", "9b", 0.1809, 0.7215, 0.8319]}, "method": {"name": "r²SCAN supercell at one k-point, searched from several starting structures in PBEsol, relaxed in VASP, given its energies by single points in our DFT code, corrected for its size, and set against HSE06's band edges", "program": "VASP 6.6.1 for the supercells' structures, with our DFT code for their energies, our DFT code for the band edges and the permittivity, and pydefect 0.10.1 for the correction", "known_error": "Twenty-four acceptors' levels were 0.26 eV from measured ones on average, and mostly too deep; formation energies were 0.5 eV off for Schottky and Frenkel pairs, nearly all in halides, and a like calculation of neutral oxygen vacancies was 0.8 eV off. All those tests but the oxygen vacancies' had VASP's energies for the supercells, and not our DFT code's. The cells weren't relaxed again in our DFT code, which would usually change the energies only slightly. A capture's relaxation and emission peak are more sensitive to that."}, "notes": ["The remaining notes are on the crystal's structure and ground state.", "The gap in r²SCAN is typically 20 to 30% too narrow, by our tests."], "caution": "Some of these results are doubtful; see the notes after them.", "values": {"host_band_gap_eV": 3.93, "stable_charges": [4, 3, 2, 1, 0, -1], "further_charges_may_be_stable": true, "transition_levels": [{"charges": "+4/+3", "above_valence_band_eV": 1.4, "below_conduction_band_eV": 2.53}, {"charges": "+3/+2", "above_valence_band_eV": 1.72, "below_conduction_band_eV": 2.22}, {"charges": "+2/+1", "above_valence_band_eV": 2.43, "below_conduction_band_eV": 1.5}, {"charges": "+1/0", "above_valence_band_eV": 2.94, "below_conduction_band_eV": 0.99}, {"charges": "0/-1", "above_valence_band_eV": 3.47, "below_conduction_band_eV": 0.46}], "formation_energy_with_fermi_level_at_valence_band_top_eV": {"+4": -2.56, "+3": -1.16, "+2": null, "+1": 2.99, "0": 5.93, "-1": 9.39}, "formation_energy_with_fermi_level_in_mid_gap_eV": 4.49, "growth_for_these_energies": {"favours_the_defect": "most", "chemical_potentials_from_elements_at_0_K_eV": {"C": -0.13, "O": -1.98}, "in_equilibrium_with": ["solid WO₃ from the Materials Project", "solid TiP₂O₇ (structure by analogy)", "solid CO₂ from the Materials Project", "solid Ti₂O(PO₄)₂ (structure by analogy)", "solid W₇O₁₇(PO₄)₂ from the Materials Project"]}, "unpaired_electrons": {"+4": 0, "+3": 1, "+2": null, "+1": 1, "0": 2, "-1": 1}}, "structure": {"cell": {"a": 8.517, "c": 21.923}, "sites": [["Ti", "3a", 0, 0, 0], ["Ti", "3a", 0, 0, 0.2187], ["Ti", "3a", 0, 0, 0.5019], ["W", "3a", 0, 0, 0.7184], ["P", "9b", 0.0005, 0.7229, 0.1106], ["P", "9b", 0.0009, 0.2849, 0.6078], ["O", "9b", 0.0159, 0.8235, 0.0522], ["O", "9b", 0.0147, 0.8263, 0.7671], ["O", "9b", 0.0477, 0.2029, 0.5546], ["O", "9b", 0.0569, 0.2095, 0.267], ["O", "9b", 0.1528, 0.4776, 0.6178], ["O", "9b", 0.1607, 0.478, 0.3336], ["O", "9b", 0.1711, 0.7119, 0.1207], ["O", "9b", 0.1809, 0.7215, 0.8319]], "relaxed_in": "r²SCAN", "starting_structure": "a calculated one from the Materials Project"}, "ground_state": {"method": "r²SCAN", "program": "our DFT code", "energy_above_hull_meV_per_atom": 2, "magnetic_order": "none"}, "notes_on_the_results": {"notes": ["Charges from +4 to −2 were calculated, in a supercell of 102 atoms whose images lie 8.8 Å apart. There, at one mean-value k-point, away from Γ, VASP relaxed 26 defect structures with PBEsol, and then, with r²SCAN, the best at each charge that the defect held. A relaxation stops, often at its first step in the second functional, once it is predicted to gain under 4 meV more in the first or 8 meV in the second, and that gain is counted. One that runs out of steps may have up to 50 meV left. The size correction (after Kumagai and Oba) uses a static permittivity of 12.8 to 13.5 by axis. Of three sites it is on the one that is lowest at a charge of −2, by 0.09 and 0.16 eV in PBEsol. Its other charges were started only there, and on another site its levels may differ. Of the eight sites that O has, only three were calculated.", "Aligned by the mean electrostatic potential, HSE06's valence-band top lies 0.79 eV below r²SCAN's, and its conduction-band bottom 0.35 eV above r²SCAN's, whose gap is 2.79 eV with the supercell's settings. These values leave out spin–orbit coupling, which narrows the ground state's gap by 0.09 eV. Unless it is said below, a deep level stays put while those edges move, so its depth changes by that edge's shift.", "The formation energies and levels are from single points in our DFT code with r²SCAN, at the same k-point, on the structures that VASP relaxed: the perfect cell's and the defect's at charges of +4, +3, +2, +1, 0, −1 and −2. The elements' energies are our DFT code's too, as the chemical potentials are. The structures, the spins, the orbitals that decide which states count and the relaxation that follows a capture are VASP's. So are r²SCAN's own gap and band edges above, and the energy by which the perfect crystal traps a carrier, which therefore compares only roughly with the energies here.", "At a charge of −2, it has 1 P at 1.63 Å and 1 Ti at 1.84 Å, where O had 1 P at 1.51 Å and 1 Ti at 1.97 Å. At a charge of −1, with one unpaired electron and 63% of the atoms' spin on one C, it has 1 P at 1.67 Å and 1 Ti at 1.93 Å, where O had 1 P at 1.51 Å and 1 Ti at 1.97 Å. At a charge of 0, with two unpaired electrons and 73% of the atoms' spin on one C, it has 1 P at 1.72 Å and 1 Ti at 2.06 Å, where O had 1 P at 1.51 Å and 1 Ti at 1.97 Å. At a charge of +1, with one unpaired electron and 65% of the atoms' spin on one C, it has 1 O at 1.42 Å and 1 Ti at 2.05 Å, where O had 1 P at 1.51 Å and 1 Ti at 1.97 Å (of which 1 P is now 1.79 Å away), and lies 0.9 Å off the site. At a charge of +2, it has 1 O at 1.30 Å and 1 Ti at 2.12 Å, where O had 1 P at 1.51 Å and 1 Ti at 1.97 Å (of which 1 P is now 1.88 Å away), and lies 1.0 Å off the site.", "These energies put the crystal 2 meV per atom above its competing phases of other formulas, which is within the functional's error, so it is taken as level with them, which narrows the chemical potentials' range or fixes them.", "At a charge of −2, but for the move of the conduction-band bottom to HSE06's, electrons are bound hardly more deeply than in the perfect crystal, if at all, and may lie on the host. So that charge isn't counted. Whether a charge more negative than −1 is stable isn't known, since that turns on an energy that this method can't give.", "These numbers aren't settled, and are only for information. With the Fermi level at the valence-band top, the formation energy came out at 13.29 eV at a charge of −2. Counted from the valence-band top, the runs put the level (−1/−2) at 3.90 eV.", "O₂ is taken as no richer than at 1000 K and 1 bar, and all else is at 0 K. With the Fermi level near enough to the valence-band top its energy is below zero, so it would form until it had pushed the Fermi level back.", "The size correction reaches 1.8 eV, so the energy at a charge of +4 is less sure. By this method, the last electron at a charge of −1 is bound hardly more deeply, if at all, than one that traps itself in the perfect crystal, which gains 0.80 eV with its self-interaction avoided. So it may belong or pass to the host, and that charge may not be stable. Its structure at a charge of +4 and +3 isn't described here, and may differ by bonds that are broken or made. No charge more positive than +4 was calculated, though it may reach one, so a level may be missing, and the formation energy too high. Each charge's spin was chosen at a k-point that splits degenerate levels, and in PBEsol unless another came close there, so a higher one may be the true one. Only the nearest neighbours are listed, so longer bonds may be left out. In such a compound of Ti and W, HSE06's gap may be too wide as well as too narrow, and the levels' depths err with it. The edges' error also passes into the formation energies of charged states, and of those with a shallow or localised carrier.", "With two or more holes, this defect may have a lower structure than the search found, since the atoms around it can then bond or move in more ways than were tried. So the values that this is likeliest to change aren't given, and the others are for the structures that were found."]}, "run_times": {"this_property": ["Our DFT code, r²SCAN single point (34 atoms, 3×3×3 k-mesh): 19 s on 4 vCPUs (AMD EPYC).", "Our DFT code, HSE06 single point with band energies (34 atoms, 3×3×3 k-mesh, bands at 3 k-points): 3.2 min on 16 vCPUs (AMD EPYC).", "Our DFT code, r²SCAN single point with band energies (34 atoms, 50 k-points, bands at 4 k-points): 11 s on 16 vCPUs (AMD EPYC).", "Our DFT code, r²SCAN DFPT Γ-point phonons, permittivity and Born charges with their ground state (34 atoms, 50 k-points, further k-points of its own for the field's response): 2.6 min on 16 vCPUs (AMD EPYC).", "pydefect, finite-size charge corrections, 32 runs: 1 to 4 s each on 4 vCPUs, summing to 70 s.", "Our DFT code, r²SCAN single point, 8 runs (102 atoms, 1 k-point): from 27 s to 89 s (both of those: charged cell) on 4 vCPUs (Intel Xeon), summing to 7.8 min.", "Its runs, timed or not, include those on the perfect crystal, and any on an element, but not those behind its hull of competing phases."]}}